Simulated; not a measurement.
{"step": "Ir(EtCp)(chd)* → Ir(EtCp)* + chd*", "covered_by": "(EtCp)*, 2 in the cell, or 1.2 a nm²", "abbreviations": {"EtCp": "ethylcyclopentadienyl, C7H9", "chd": "1,3-cyclohexadiene, C6H8"}, "face": "Ir(111)", "about": "Part of a network of reactions for the thermal atomic layer deposition of Ir on itself. The slab was cut from the crystal at rev-vdW-DF2's lattice (a = 3.859 Å), and is 11.1 Å thick, with its lowest 67% of atoms held. In rev-vdW-DF2's tests of this slab with Cl, CO and an adatom, a finer k-mesh than the energies' moved an energy of adsorption by up to 0.02 eV (1.0%), a wider cell (where the site was the same) by 0.05 eV (2.3%), and more held layers by 0.06 eV (2.9%), where the percentages are of those energies' mean size.", "method": "Plane-wave PAW DFT in our DFT code. rev-vdW-DF2 made the structures and vibrations, from starts that learned potentials proposed, and r²SCAN+rVV10, optB88-vdW and RPBE are single points on those structures. optB88-vdW is close kin to rev-vdW-DF2, so their agreement shows little. RPBE has no dispersion, so it binds large fragments too weakly, to the slab and to each other. A star marks what is adsorbed. Energies are electronic, with no zero-point energy unless they say so. PET-MAD ran with D3 dispersion. The slab is Ir150, with its lowest 100 atoms held, in a cell of 1.61 nm² by 32.5 Å, with a dipole correction. Its k-mesh is 2×2 shifted for structures and 3×3 shifted for energies, which are extrapolated from a Gaussian smearing of 0.2 eV. Each energy had a search for lower electronic states. rev-vdW-DF2's also tested for a magnet, and the other methods have spin only where it found one. In a bond or a structure the slab's atoms are marked (s) and the layer's (l), and z is from the slab's highest atom under the layer alone. Atoms count as bonded within 1.22 times the sum of their covalent radii plus 0.1 Å, and hollows of different stacking aren't told apart. Wavenumbers are with the slab held still, so by the reduced mass the stretch of a bond to one of its atoms is too low, by up to about half where that atom is much the lighter. The layer is held still too, so the stretch of a heavy atom's bond to one of its light atoms can be several times too low. The layer's copies are spectators, and whatever the equation names is added to them. Every structure has that same count, which stay whole on the slab but are arranged anew, and its energy is taken against the layer alone, as its own search arranged it, which needn't be the lowest way. What is added can squeeze the spectators into the rest of a small cell, which can cost more than on a wide face at this coverage. Only a metal atom that is added, bare or in a complex, may bond to spectators, and not if one of its ligands is their like. Any other bond to one counts as another species, and so as another step. Whether such a layer would form, or last at a process's temperature, isn't tested here. Each reactant and product is at its lowest found, in a cell of its own with the whole layer. But Ir(EtCp)(chd)* was sought by landing the free molecule, so a lower form may lie behind a barrier. A path may pass through such a form, and the values still count from the given one.", "the_layer_alone_in_rev-vdW-DF2": {"copies_by_their_bonds": {"C to 1 Ir (×5)": 2}}, "search": "The learned potential PET-MAD began 32 scans, tried tops in 96 further arrangements of the spectators, and refined the lowest. DFT tried 2 of its lowest paths, and a lower one may exist. Moves between sites, of the spectators too, are taken to be faster than the step.", "known_errors": ["Against 15 barriers of small molecules on Ru, Rh, Ir and NiAl, derived from measurements (three are those of functionals that match molecular beams, one of them RPBE), the mean absolute error was 0.41 eV (46% of the mean size) in rev-vdW-DF2, 0.50 (55%) in r²SCAN+rVV10, 0.35 (39%) in optB88-vdW and 0.16 (18%) in RPBE. On average rev-vdW-DF2 put the 7 from the gas 0.56 eV (77%) too low, the 5 splittings on the surface 0.29 eV (31%) too low and the 3 recombinations 0.28 eV (22%) too high. In rev-vdW-DF2, 29 differences between them of over 0.2 eV (0.87 on average) were 58% off, and 86% had the right sign. So rev-vdW-DF2 missed our pass mark (0.2 eV and 25%, with differences under 50% off and 85% right in sign). RPBE met it. Trends between faces are barely tested. No measured case had a halogen, a precursor or a large ligand, or was on Mo or a silicide.", "In all 26 whole reactions that were checked against tabulated enthalpies (of metal halides, carbonyls and RuO₄), all four methods put the way from the gaseous precursor to the film too far uphill, by a mean 1.6 to 1.9 eV a molecule (47% to 57% of the mean size). Their spread doesn't show this error, and how it's shared among the steps is unknown.", "That check is of clean faces. Among spectators only two values were checked, water's binding among O on Ru and CO's barrier to burning among O on Rh (with 0.44 of a layer, against the measured 0.5), and the mean absolute error was 0.18 eV (20% of the mean size) in rev-vdW-DF2, 0.33 (37%) in r²SCAN+rVV10, 0.18 (21%) in optB88-vdW and 0.27 (30%) in RPBE. These are too few for a pass.", "A lower arrangement may exist. A fragment that is no step's reactant has seldom had such a start.", "Of 161 random states and tops on covered faces, a search twice as long from another seed found one lower by over 0.1 eV for 29 (18%), by 1.12 eV at most, and only a higher one for 25. It found one for 1 of the 2 that had none.", "In 14 random cases with no spin in the narrower cells, VASP's r²SCAN+rVV10 gave the saddles' heights over their two ends within 0.008 eV of this program's on average (1.0% of their mean size), and 0.04 eV at worst."], "outcome": "The top is a saddle that was converged on DFT's forces, with a negative curvature along its mode. DFT relaxations from its two sides gave the structures before and after it. Those could stop at 0.05 eV/Å, so either may be a shelf and no true minimum.", "top_above_the_reactants_eV": {"covered": {"r²SCAN+rVV10": 2.82, "optB88-vdW": 2.6, "RPBE": 3.58}}, "top_above_the_free_molecule_eV": {"covered": {"r²SCAN+rVV10": 1.49, "optB88-vdW": 1.4, "RPBE": 4.61, "signs": "agree"}}, "rates": {"about": "By transition-state theory, at kT/h over the highest in free energy of the top and the two sides, with no tunnelling, diffusion or count of equivalent paths. Where two fragments meet, a constant is per site, and is to be multiplied by both coverages. The adsorbate's atoms vibrate harmonically on a rigid slab, with imaginary modes and those under 50 cm⁻¹ raised to that, which understates the entropy of what is loosely bound. They leave out the layer's own vibrations and the entropy of its arrangements. The products apart have no energy here, so no rise to them is counted.", "°C": [200, 300, 400], "forward": {"rev-vdW-DF2_zero_point_change_to_the_top_eV": -0.02, "rev-vdW-DF2_prefactor_over_the_top_at_300_°C_per_s": "2.5e+11", "log10_rate_constant_per_s": {"rev-vdW-DF2": [-16.7, -11.8, -8.3], "r²SCAN+rVV10": [-18.5, -13.3, -9.6], "optB88-vdW": [-16.1, -11.3, -7.9], "RPBE": [-26.6, -20.0, -15.3], "range": [10.5, 8.7, 7.4], "range_without_RPBE": [2.4, 2.0, 1.7]}}, "from_the_gas": {"about": "Of an ideal gas that is trapped at every collision, and then either leaves or takes this step, on 15 sites a nm². It assumes a free way to where the path begins, which may be a ready hole in the layer, so the real chance may be orders of magnitude lower.", "collisions_per_site_and_s_at_10_Pa": [4200.0, 3800.0, 3500.0], "log10_chance_per_collision_if_the_way_in_is_free": {"rev-vdW-DF2": [-24.0, -21.0, -18.8], "r²SCAN+rVV10": [-22.3, -19.5, -17.6], "optB88-vdW": [-21.3, -18.7, -16.9], "RPBE": [-55.5, -47.0, -40.9], "range": [34.2, 28.3, 24.0], "range_without_RPBE": [2.7, 2.3, 1.9]}}}, "in_rev-vdW-DF2": {"apart": {"Ir(EtCp)(chd)*": "C to 1 Ir; H to 1 Ir"}, "along_the_path": {"before": {"eV_against_the_top_on_the_structures_mesh": -0.33, "parting_Ir1–C22_Å": 2.08, "bonded": "C to 1 Ir (×3)"}, "top": {"eV_against_the_top_on_the_structures_mesh": 0.0, "parting_Ir1–C22_Å": 3.07, "bonded": "C to 1 Ir (×4)"}, "after": {"eV_against_the_top_on_the_structures_mesh": 0.0, "parting_Ir1–C22_Å": 3.4, "bonded": "C to 1 Ir (×4)"}}, "at_the_top": {"bonds_to_the_slab_Å": {"C10–Ir(s)": [2.17], "C14–Ir(s)": [2.17], "C18–Ir(s)": [2.24], "C30–Ir(s)": [2.13]}, "own_bonds_Å": {"C2–C6": 1.52, "Ir1–C9": 2.1, "C6–C9": 1.49, "C9–C10": 1.5, "Ir1–C12": 2.05, "C10–C12": 1.5, "Ir1–C14": 2.47, "C12–C14": 1.5, "Ir1–C16": 2.06, "C9–C16": 1.46, "C14–C16": 1.5, "C18–C20": 1.47, "C20–C22": 1.35, "C22–C24": 1.5, "C24–C27": 1.54, "C18–C30": 1.51, "C27–C30": 1.53}, "bader_charge_e": -0.31, "bader_charges_e": {"Ir1": 0.06, "C2": 0.02, "C6": 0.05, "C9": -0.05, "C10": -0.08, "C12": -0.07, "C14": -0.08, "C16": -0.09, "C18": -0.1, "C20": -0.02, "C22": -0.06, "C24": 0.04, "C27": 0.04, "C30": -0.09}, "work_function_eV": {"the_layer_alone": 4.25, "with_it": 4.01}, "wavenumbers_cm-1": "23i 47 66 74 87 98 115 140 163 171 176 199 210 226 248 268 306 375 401 439 454 485 511 535 538 578 583 595 674 733 744 749 788 813 840 844 874 878 922 922 927 936 952 966 970 981 981 992 1026 1034 1041 1042 1090 1113 1121 1156 1167 1195 1201 1218 1226 1238 1256 1272 1294 1313 1319 1351 1354 1360 1379 1410 1435 1438 1444 1563 2642 2882 2889 2915 2919 2921 2932 2932 2953 2966 2977 2999 3016 3027 3028 3044 3137", "to_the_nearest_spectators_Å": ["H15–H(l) 1.85", "H11–H(l) 1.97"]}}, "notes": ["The clean face's top is no saddle.", "The two faces' tops are bound in unlike ways, so their difference includes a change of path.", "In RPBE the reactant lies above the free molecule at this structure, so barriers and rates from that state mean little there."], "run_times": ["a search for a fragment's layers with the learned potential PET-MAD (262 atoms): 4,219 s on 16 vCPUs (AMD EPYC).", "anneals by molecular dynamics, and relaxations with a learned potential, and not DFT (182 atoms): 118 s on one shared H100.", "relaxations with a learned potential, and not DFT (182 atoms): 2 s on one shared H100.", "rev-vdW-DF2 relaxation of a slab in our DFT code, 4 runs (182 atoms): 279 to 618 s each on 16 vCPUs (AMD EPYC).", "a run of our DFT code that needed more memory (182 atoms): 380 s on 16 vCPUs (AMD EPYC).", "rev-vdW-DF2 single point on a slab in our DFT code, with a search for lower electronic states, 2 runs (182 to 213 atoms): 706 to 2,454 s each on 32 vCPUs (AMD EPYC, Intel Xeon).", "a search for a fragment's poses with the learned potential PET-MAD (181 atoms): 1,815 s on 16 vCPUs (AMD EPYC).", "a search for a step's saddles with the learned potential PET-MAD, 2 runs (181 to 213 atoms): 5,609 to 9,152 s each on 16 vCPUs (AMD EPYC, Intel Xeon).", "a search for a fragment's poses among spectators with the learned potential PET-MAD (213 atoms): 850 s on 16 vCPUs (Intel Xeon).", "rev-vdW-DF2 search for a saddle and its ends in our DFT code, with the learned potential PET-MAD choosing the steps (213 atoms): 3,879 s on 16 vCPUs (Intel Xeon).", "r²SCAN+rVV10 single point on a slab in our DFT code, with a search for lower electronic states (182 atoms): 705 s on 16 vCPUs (AMD EPYC).", "optB88-vdW single point on a slab in our DFT code, with a search for lower electronic states (182 atoms): 253 s on 16 vCPUs (AMD EPYC).", "RPBE single point on a slab in our DFT code, with a search for lower electronic states (182 atoms): 208 s on 16 vCPUs (AMD EPYC).", "rev-vdW-DF2 single point on a slab in our DFT code, with a search for lower electronic states (182 atoms): 187 s on 16 vCPUs (Intel Xeon).", "r²SCAN+rVV10 single point on a slab in our DFT code, with a search for lower electronic states (213 atoms): 707 s on 32 vCPUs (AMD EPYC).", "optB88-vdW single point on a slab in our DFT code, with a search for lower electronic states (213 atoms): 164 s on 32 vCPUs (AMD EPYC).", "RPBE single point on a slab in our DFT code, with a search for lower electronic states (213 atoms): 223 s on 32 vCPUs (AMD EPYC).", "rev-vdW-DF2 force constants of an adsorbate by finite differences in our DFT code, 6 runs (213 atoms): 1,897 to 7,731 s each on 16 vCPUs (AMD EPYC, Intel Xeon)."]}